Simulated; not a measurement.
{"material": "amorphous SiO₂/largely crystalline HfO₂ with an oxide layer of 50% Be and 50% P, at 3.6×10¹⁴ cations/cm²", "family": "thinner and thicker dipole layers between amorphous silica and largely crystalline hafnia", "design": {"dopant": "P", "codopant": "Be", "share": 50, "cations": 4}, "added_cations_1e14_per_cm2": {"Be": 1.81, "P": 1.81}, "method": "Learned potentials made this structure. NEP89 quenched the two films, and PET-MAD relaxed them, and then, with every mass set to 25 u, melted the middle of the stack at 5000 K, held it at 3200 K for 4.5 ps, cooled it to 1400 K in 9 ps and then to 100 K, and relaxed it. r²SCAN at 500 eV (PAW, Γ point, dipole correction) then relaxed it for up to 12 steps, towards 0.12 eV/Å. Atoms tagged 0 stayed where the potentials put them, and those tagged 2 moved as one body. The undoped stacks' and crystalline oxides' values were calculated beforehand in the DFT code, with the same PAW files. A threshold shift is the vacuum step of a blank, which is the same stack with a layer of HfO₂, less this stack's. In trials with P alone, at eight cations a cell, no chain of bonds joined the silica to the hafnia in 3 of 16 cells. The shift of such a cell is that of two separate faces with the oxide between them, and not of a bonded gate stack. The blank's layer has as many cations as this one. What HSE06 adds to the blank is taken from a blank with eight. No cell was tested for whether bonds still join the silica to the hafnia.", "check_against_measurements": "At this dose the method failed its check. With La, Al and Y, mean shifts from the blank were 0.165 V off, where predicting no shift gives 0.166, though the three came out in the measured order. From the stack with no layer, which wasn't the check's zero, they were 0.05 V off. The measured values were interpolated or scaled from other doses, and the other elements and quantities are unchecked at this one. No measured shift was compared for Be. No measured shift was compared for P.", "limits": "There is no silicon channel, gate metal or fixed charge, and the layer was put at the interface by hand. The potentials have no explicit long-range electrostatics. PET-MAD's energies favour large dipoles more than r²SCAN's do, so it probably exaggerates differences between layers. The slab's free faces can set its gap. The melt's height is fixed by an assumed volume for each oxide, which the added thickness mostly repeats.", "note": "This is one small glass. Its step scatters from glass to glass by 0.6 to 1.2 V, depending on the layer, so only the mean of many is a prediction. A state's shares are as the DFT code divides it among the atoms, and another division would give other shares.", "zero_of_the_shifts": "The blank only adds HfO₂ to HfO₂, which should shift nothing, yet its vacuum step lies 0.21 ± 0.05 V from that of the stack with no layer, for an unknown cause. So the zero of these shifts is unsure by about that much, and those from the blank were mostly more negative than the measured ones. This layer's mean shift is negative from the blank and positive from the stack with no layer, so the calculation doesn't show which way it moves a threshold.", "threshold_shift_of_all_cells_V": {"mean": -0.17, "standard_error": 0.089, "cells": 127, "mean_from_the_stack_with_no_layer": 0.041}, "r2SCAN": {"vacuum_step_hafnia_less_silica_eV": -0.308, "slab_gap_eV": 4.185, "highest_filled_state_shares": {"O": 0.96, "Si": 0.0, "Hf": 0.04, "P": 0.0, "Be": 0.0}, "lowest_empty_state_shares": {"O": 0.44, "Si": 0.02, "Hf": 0.53, "P": 0.01, "Be": 0.0}, "threshold_shift_V": -0.921, "largest_force_left_eV_per_angstrom": 0.084, "dopants": {"Be": {"effective_coordination_number": 2.74, "oxygen_bond_angstrom": 1.522, "share_of_its_oxygens_on_Si": 0.5, "share_of_its_oxygens_on_Hf": 0.67}, "P": {"effective_coordination_number": 3.97, "oxygen_bond_angstrom": 1.534, "share_of_its_oxygens_on_Si": 0.38, "share_of_its_oxygens_on_Hf": 0.62}}, "Si_O_Si_bridges": 43, "oxygens_on_one_Si": 10, "O_O_bonds": 0}, "structure_from_the_learned_potentials": {"cell_angstrom": [10.5, 10.5, 28.0], "elements": "O Si Si O O O Si O O O O Si O Si Si O Si Si O O O Si Si O O O O O O O O O Si O O O Si Si O O O Si O O O O Si O Si O Si O O O O Si O O Si Si O O Si Si O O Si O Si O O O Hf O O Hf O O Hf O O O Hf Hf Hf O O Hf O O Hf O O Hf O O O Hf O O O O O O Hf Hf O O O O O O O O O O O Hf Hf O O O O O O Hf Hf O O Hf O O Hf Hf Hf O O O O Hf O Hf Hf Hf O P Be O P Be O O O O O", "tags": "11011110011110101111101110110111100101000000001100000110011111001001000012212211222112212211122211111112211121121222122111212212221122222111122111111111111", "positions_angstrom": [[1.65, 2.365, 9.455], [2.043, 8.645, 9.502], [0.545, 3.571, 8.94], [9.762, 4.324, 17.744], [10.362, 4.188, 10.211], [8.28, 2.48, 12.159], [4.496, 5.412, 15.829], [4.433, 6.752, 5.354], [5.133, 9.379, 5.849], [8.177, 9.244, 10.284], [4.84, 5.461, 9.578], [9.727, 5.527, 10.821], [8.216, 10.364, 12.733], [8.955, 9.348, 6.99], [5.142, 9.419, 11.979], [5.259, 4.156, 5.409], [0.417, 7.751, 11.974], [8.047, 8.943, 11.868], [1.403, 7.86, 13.249], [4.348, 1.703, 9.792], [8.639, 5.063, 11.896], [8.358, 6.497, 8.244], [3.708, 1.422, 12.963], [0.653, 6.405, 16.295], [8.529, 6.296, 16.901], [4.256, 7.725, 7.791], [9.009, 6.478, 9.723], [0.467, 6.208, 11.538], [6.817, 6.023, 8.167], [4.39, 2.933, 12.721], [9.34, 8.066, 12.302], [2.712, 9.445, 14.506], [5.611, 0.675, 9.511], [9.848, 2.943, 7.966], [9.446, 10.3, 8.204], [4.914, 0.312, 12.861], [4.066, 5.213, 5.787], [2.752, 1.28, 10.075], [5.896, 3.523, 7.82], [5.955, 1.586, 5.894], [10.474, 4.151, 5.677], [6.244, 3.152, 6.274], [1.408, 8.662, 8.027], [2.59, 8.597, 5.786], [10.284, 9.016, 6.064], [8.441, 7.936, 7.564], [7.603, 3.865, 11.632], [9.613, 0.862, 10.686], [6.064, 0.06, 6.508], [7.864, 3.404, 6.087], [1.165, 8.214, 6.494], [2.559, 4.74, 5.34], [1.379, 4.453, 7.843], [7.228, 1.062, 9.567], [2.664, 1.27, 11.72], [1.242, 4.994, 6.291], [0.971, 6.608, 6.323], [2.766, 7.118, 9.56], [9.24, 1.137, 12.261], [8.623, 0.162, 9.596], [5.376, 9.905, 10.461], [7.022, 4.037, 10.108], [9.262, 3.897, 6.752], [3.867, 6.323, 8.58], [2.621, 10.203, 9.605], [5.434, 0.229, 8.008], [4.122, 8.143, 6.193], [0.968, 8.64, 10.74], [6.134, 4.733, 8.881], [9.126, 5.378, 7.393], [7.634, 10.082, 6.351], [3.843, 5.244, 7.386], [0.247, 2.606, 17.433], [5.48, 7.8, 20.844], [5.479, 0.023, 20.65], [10.208, 7.782, 17.508], [8.98, 7.799, 20.842], [7.232, 5.313, 22.605], [7.216, 2.161, 16.221], [6.855, 6.852, 18.91], [8.982, 0.023, 20.651], [0.229, 2.873, 22.655], [8.98, 4.02, 22.232], [9.026, 0.1, 18.59], [3.529, 2.29, 17.151], [3.729, 5.314, 22.605], [8.978, 2.549, 20.842], [1.815, 7.865, 15.444], [3.729, 8.122, 22.657], [7.229, 2.872, 22.66], [1.192, 0.518, 14.86], [0.324, 1.262, 18.963], [4.504, 4.155, 16.867], [8.981, 9.27, 22.234], [0.23, 8.122, 22.656], [0.231, 0.064, 22.607], [3.843, 8.525, 12.155], [1.984, 5.815, 17.964], [0.453, 2.181, 15.59], [5.732, 6.26, 16.432], [1.966, 8.161, 17.469], [8.89, 1.681, 17.324], [7.551, 8.596, 14.854], [0.229, 5.314, 22.605], [1.98, 4.02, 22.232], [7.016, 7.924, 16.567], [3.754, 6.196, 18.842], [5.398, 1.524, 16.988], [7.23, 0.062, 22.607], [3.79, 9.34, 18.974], [4.653, 4.926, 14.254], [8.982, 5.273, 20.647], [3.72, 1.485, 18.93], [1.981, 0.022, 20.65], [5.48, 5.274, 20.649], [5.48, 2.549, 20.844], [7.725, 0.785, 15.088], [5.48, 4.02, 22.232], [7.229, 6.685, 21.131], [7.246, 4.255, 17.935], [5.955, 2.847, 14.669], [8.489, 8.927, 17.573], [1.98, 2.548, 20.842], [5.761, 9.246, 17.121], [3.73, 2.873, 22.658], [3.73, 1.433, 21.133], [5.646, 5.465, 18.559], [7.23, 8.121, 22.659], [1.979, 5.273, 20.649], [1.98, 9.269, 22.233], [7.169, 0.789, 19.04], [0.129, 9.262, 18.827], [0.229, 6.684, 21.131], [5.481, 9.27, 22.234], [0.228, 1.434, 21.132], [1.979, 7.8, 20.84], [3.73, 0.064, 22.608], [2.019, 3.72, 17.679], [0.393, 6.538, 18.936], [2.028, 9.989, 18.586], [10.497, 0.941, 13.23], [7.229, 1.434, 21.133], [3.729, 6.685, 21.131], [5.323, 0.007, 18.524], [6.391, 4.304, 12.643], [5.373, 3.707, 13.613], [2.746, 8.735, 13.134], [3.132, 6.236, 15.929], [8.456, 4.759, 17.07], [7.792, 9.998, 14.372], [2.938, 1.563, 14.366], [6.525, 8.549, 12.27], [0.34, 9.239, 15.751], [8.233, 3.984, 15.765], [2.16, 0.768, 16.919]]}, "structure_after_r2SCAN": {"cell_angstrom": [10.5, 10.5, 28.0], "elements": "O Si Si O O O Si O O O O Si O Si Si O Si Si O O O Si Si O O O O O O O O O Si O O O Si Si O O O Si O O O O Si O Si O Si O O O O Si O O Si Si O O Si Si O O Si O Si O O O Hf O O Hf O O Hf O O O Hf Hf Hf O O Hf O O Hf O O Hf O O O Hf O O O O O O Hf Hf O O O O O O O O O O O Hf Hf O O O O O O Hf Hf O O Hf O O Hf Hf Hf O O O O Hf O Hf Hf Hf O P Be O P Be O O O O O", "tags": "11011110011110101111101110110111100101000000001100000110011111001001000012212211222112212211122211111112211121121222122111212212221122222111122111111111111", "positions_angstrom": [[1.619, 2.371, 9.437], [2.043, 8.681, 9.5], [0.545, 3.571, 8.94], [9.501, 4.932, 17.596], [10.426, 4.283, 10.2], [8.088, 2.653, 12.14], [4.281, 5.964, 15.589], [4.433, 6.752, 5.354], [5.133, 9.379, 5.849], [8.129, 9.418, 10.321], [4.833, 5.456, 9.572], [9.764, 5.607, 10.824], [8.191, 10.614, 12.71], [8.955, 9.348, 6.99], [5.108, 9.714, 12.052], [5.259, 4.156, 5.409], [0.341, 7.916, 11.961], [7.99, 9.157, 11.918], [1.326, 8.177, 13.2], [4.312, 1.818, 9.676], [8.653, 5.169, 11.884], [8.358, 6.497, 8.244], [3.686, 1.743, 12.941], [0.424, 7.01, 16.186], [8.275, 6.897, 16.762], [4.256, 7.725, 7.791], [9.04, 6.529, 9.704], [0.427, 6.352, 11.603], [6.817, 6.023, 8.167], [4.289, 3.277, 12.55], [9.277, 8.253, 12.312], [2.496, 9.974, 14.318], [5.607, 0.815, 9.462], [9.848, 2.943, 7.966], [9.446, 10.3, 8.204], [4.908, 0.638, 12.907], [4.066, 5.213, 5.787], [2.756, 1.332, 10.049], [5.896, 3.523, 7.82], [5.955, 1.586, 5.894], [10.474, 4.151, 5.677], [6.244, 3.152, 6.274], [1.408, 8.662, 8.027], [2.59, 8.597, 5.786], [10.284, 9.016, 6.064], [8.441, 7.936, 7.564], [7.524, 4.07, 11.628], [9.539, 1.078, 10.62], [6.064, 0.06, 6.508], [7.864, 3.404, 6.087], [1.165, 8.214, 6.494], [2.559, 4.74, 5.34], [1.379, 4.453, 7.843], [7.223, 1.202, 9.434], [2.691, 1.399, 11.691], [1.242, 4.994, 6.291], [0.971, 6.608, 6.323], [2.775, 7.147, 9.568], [9.143, 1.4, 12.181], [8.597, 0.28, 9.554], [5.394, 10.159, 10.533], [7.043, 4.099, 10.079], [9.262, 3.897, 6.752], [3.867, 6.323, 8.58], [2.636, 10.24, 9.608], [5.434, 0.229, 8.008], [4.122, 8.143, 6.193], [0.902, 8.715, 10.668], [6.134, 4.733, 8.881], [9.126, 5.378, 7.393], [7.634, 10.082, 6.351], [3.843, 5.244, 7.386], [0.013, 3.254, 17.224], [5.202, 8.547, 20.648], [5.2, 0.771, 20.454], [9.926, 8.438, 17.31], [8.701, 8.547, 20.646], [6.953, 6.061, 22.409], [6.97, 2.69, 16.086], [6.508, 7.554, 18.654], [8.704, 0.77, 20.455], [-0.05, 3.62, 22.459], [8.701, 4.768, 22.036], [8.782, 0.757, 18.414], [3.255, 2.909, 16.934], [3.45, 6.062, 22.409], [8.699, 3.296, 20.646], [1.665, 8.404, 15.377], [3.45, 8.87, 22.461], [6.951, 3.619, 22.464], [1.074, 1.05, 14.772], [0.067, 1.95, 18.781], [4.275, 4.743, 16.663], [8.702, 10.017, 22.038], [-0.048, 8.869, 22.46], [-0.048, 0.812, 22.411], [3.785, 8.848, 12.188], [1.67, 6.433, 17.911], [0.4, 2.803, 15.405], [5.484, 6.847, 16.205], [1.76, 8.726, 17.378], [8.716, 2.266, 17.071], [7.416, 9.098, 14.824], [-0.05, 6.062, 22.409], [1.702, 4.767, 22.036], [6.716, 8.521, 16.518], [3.479, 6.839, 18.664], [5.11, 2.13, 16.796], [6.951, 0.81, 22.411], [3.547, 10.007, 18.86], [4.454, 5.404, 14.016], [8.703, 6.021, 20.452], [3.467, 2.183, 18.743], [1.702, 0.77, 20.454], [5.202, 6.021, 20.453], [5.202, 3.296, 20.648], [7.479, 1.32, 14.932], [5.202, 4.768, 22.036], [6.951, 7.432, 20.935], [6.988, 4.902, 17.851], [5.732, 3.356, 14.557], [8.204, 9.566, 17.469], [1.702, 3.296, 20.646], [5.464, 9.894, 16.945], [3.451, 3.62, 22.462], [3.451, 2.181, 20.937], [5.349, 6.1, 18.368], [6.952, 8.869, 22.463], [1.7, 6.021, 20.453], [1.701, 10.017, 22.037], [6.911, 1.517, 18.787], [-0.132, 9.918, 18.632], [-0.05, 7.431, 20.935], [5.202, 10.018, 22.038], [-0.05, 2.181, 20.936], [1.701, 8.548, 20.644], [3.451, 0.811, 22.412], [1.775, 4.358, 17.528], [0.068, 7.223, 18.785], [1.78, 10.601, 18.454], [10.42, 1.358, 13.119], [6.95, 2.182, 20.937], [3.451, 7.432, 20.935], [5.056, 0.681, 18.343], [6.279, 4.688, 12.503], [5.188, 4.159, 13.442], [2.603, 9.122, 13.043], [2.929, 6.797, 15.658], [8.179, 5.368, 16.949], [7.643, 10.481, 14.327], [2.893, 2.047, 14.311], [6.464, 8.802, 12.33], [0.15, 9.825, 15.638], [7.934, 4.57, 15.66], [1.957, 1.305, 16.78]]}, "run_times": ["melt and quench of 2 cells with the learned potential PET-MAD, 64 runs (155 atoms): 3,953 to 5,178 s each on 4 vCPUs (AMD EPYC).", "r²SCAN relaxation, 128 runs (155 atoms): 99 to 904 s each on 16 vCPUs (AMD EPYC, Intel Xeon).", "HSE06 single point, 3 runs (155 atoms): 358 to 512 s each on 16 vCPUs (AMD EPYC)."]}